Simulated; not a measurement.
{"series": "Capture at the (+3/+2) level of defects on a site of Ti in rutile TiO₂", "what_changes": "the atom that is put in", "about": "These values are gathered from the members' own records, and the series may have further members that aren't given here. A pair of members is compared in the methods that have both. The methods disagree on it if two put it in opposite orders, each by more than any stated margin, and it's otherwise too close to tell if one is within that margin. Signs are counted likewise. A percentage is null where the mean size is within the margin. Agreement between methods doesn't show that they're right.", "quantities": [{"quantity": "the level above the valence band, in eV", "methods_and_checks": ["DFT, in supercells of 120 to 224 sites, with the screened hybrid HSE06, r²SCAN with 1/ε∞ of exact exchange (DD-r²SCAN), the middle-range hybrid HISS and plain r²SCAN. Each has its own band edges and its own curves, along the line between the two charges' minima. A small v is a vacancy. HSE06's levels passed their lab check, missing 55 measured ones, mostly in Si, Ge and GaN, by 0.13 eV on average (10% of the gap), while HISS's and r²SCAN's failed it. HSE06's differences within a host missed by 0.14 eV, nearly their own mean size, its only three in oxides were about 0.4 eV too shallow, and no gate oxide or silicon nitride was checked."], "members": [{"member": "Tc_Ti", "note": "Its own record has further notes.", "HSE06": 1.05, "DD-r²SCAN": 1.07, "HISS": 1.11}, {"member": "Ru_Ti", "note": "Its own record has further notes.", "HSE06": 0.41, "DD-r²SCAN": 0.42, "HISS": 0.41, "r²SCAN": 0.07}, {"member": "Re_Ti", "note": "Its own record has further notes.", "HSE06": 1.9, "HISS": 2.08, "r²SCAN": 1.37}, {"member": "Os_Ti", "note": "Its own record has further notes.", "HSE06": 1.19, "DD-r²SCAN": 1.2, "HISS": 1.29, "r²SCAN": 0.77}, {"member": "Ir_Ti", "note": "Its own record has further notes.", "HSE06": 0.41, "DD-r²SCAN": 0.46, "r²SCAN": 0.11}]}, {"quantity": "the mean of the two charges' relaxation energies, in eV", "methods_and_checks": ["DFT, in supercells of 120 to 224 sites, with the screened hybrid HSE06, r²SCAN with 1/ε∞ of exact exchange (DD-r²SCAN), the middle-range hybrid HISS and plain r²SCAN. Each has its own band edges and its own curves, along the line between the two charges' minima. A small v is a vacancy. These missed their lab check: 20 in HSE06, mostly in GaN, were too large by 0.17 eV on average (53% of their mean), as an offset and not a factor, though changes within a host were good to 28%."], "members": [{"member": "Tc_Ti", "note": "Its own record has further notes.", "HSE06": 0.91, "DD-r²SCAN": 0.88, "HISS": 1.01, "r²SCAN": 0.77}, {"member": "Ru_Ti", "note": "Its own record has further notes. HSE06's, DD-r²SCAN's and r²SCAN's rest on an extended curve.", "HSE06": 0.78, "DD-r²SCAN": 0.72, "HISS": 0.86, "r²SCAN": 0.55}, {"member": "Re_Ti", "note": "Its own record has further notes. r²SCAN's rests on an extended curve.", "HSE06": 0.99, "DD-r²SCAN": 0.97, "HISS": 1.09, "r²SCAN": 0.84}, {"member": "Os_Ti", "note": "Its own record has further notes.", "HSE06": 0.77, "DD-r²SCAN": 0.74, "HISS": 0.86, "r²SCAN": 0.63}, {"member": "Ir_Ti", "note": "Its own record has further notes. r²SCAN's rests on an extended curve.", "HSE06": 0.62, "HISS": 0.89, "r²SCAN": 0.51}]}, {"quantity": "the classical barrier to capturing an electron, in eV, where the level is in the gap and the curves give one under 2.5", "methods_and_checks": ["DFT, in supercells of 120 to 224 sites, with the screened hybrid HSE06, r²SCAN with 1/ε∞ of exact exchange (DD-r²SCAN), the middle-range hybrid HISS and plain r²SCAN. Each has its own band edges and its own curves, along the line between the two charges' minima. A small v is a vacancy. These missed their lab check: half of 16 in HSE06 were 0.12 to 2.3 eV where the measured activation energy is under 0.09, so a high one doesn't show that the real capture is slow."], "members": [{"member": "Tc_Ti", "note": "Its own record has further notes."}, {"member": "Ru_Ti", "note": "Its own record has further notes. HSE06's, DD-r²SCAN's, HISS's and r²SCAN's rest on an extended curve."}, {"member": "Re_Ti", "note": "Its own record has further notes. HSE06's, DD-r²SCAN's, HISS's and r²SCAN's rest on an extended curve.", "HSE06": 0.08, "r²SCAN": 0.0}, {"member": "Os_Ti", "note": "Its own record has further notes. HSE06's, DD-r²SCAN's, HISS's and r²SCAN's rest on an extended curve."}, {"member": "Ir_Ti", "note": "Its own record has further notes."}]}, {"quantity": "the classical barrier to capturing a hole, in eV, where the level is in the gap and the curves give one under 2.5", "methods_and_checks": ["DFT, in supercells of 120 to 224 sites, with the screened hybrid HSE06, r²SCAN with 1/ε∞ of exact exchange (DD-r²SCAN), the middle-range hybrid HISS and plain r²SCAN. Each has its own band edges and its own curves, along the line between the two charges' minima. A small v is a vacancy. These missed their lab check: half of 16 in HSE06 were 0.12 to 2.3 eV where the measured activation energy is under 0.09, so a high one doesn't show that the real capture is slow."], "members": [{"member": "Tc_Ti", "note": "Its own record has further notes.", "HSE06": 0.01, "DD-r²SCAN": 0.01, "HISS": 0.0, "r²SCAN": 0.0}, {"member": "Ru_Ti", "note": "Its own record has further notes. HSE06's, DD-r²SCAN's and r²SCAN's rest on an extended curve.", "HSE06": 0.04, "DD-r²SCAN": 0.03, "HISS": 0.05}, {"member": "Re_Ti", "note": "Its own record has further notes.", "r²SCAN": 0.07}, {"member": "Os_Ti", "note": "Its own record has further notes. r²SCAN's rests on an extended curve.", "HSE06": 0.05, "DD-r²SCAN": 0.07, "HISS": 0.05, "r²SCAN": 0.01}, {"member": "Ir_Ti", "note": "Its own record has further notes. HISS's and r²SCAN's rest on an extended curve.", "HSE06": 0.02, "DD-r²SCAN": 0.01, "HISS": 0.03, "r²SCAN": 0.08}]}]}